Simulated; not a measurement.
{"formula": "Li2AgPuCl8", "space_group": "P-1", "property": "band gap", "method": {"name": "HSE06, without phonons or spin–orbit coupling", "program": "dft", "known_error": "We have no test on such magnets, and in our tests on four magnetic dioxides of actinides HSE06 missed the measured gap by 0.3 eV on average."}, "notes": ["Whether the gap is direct is judged in the zone of the magnetic cell, which is twice as large as the crystal's primitive cell and folds its bands.", "Spin–orbit coupling, which is left out, splits a partly filled f shell, and may change this gap markedly.", "The remaining notes are on the crystal's structure and ground state.", "A partly filled 5f shell has several states in r²SCAN, and a calculation can end in one that is up to 0.1 eV per atom above the lowest, with another gap and another ranking of the magnetic orders.", "r²SCAN puts the filled 5f levels of plutonium too high and the empty ones too low, so the real gap may be much wider than r²SCAN's, as it was by 1.5 to 2 eV in our tests of three dioxides.", "r²SCAN+rVV10 can choose the wrong magnetic order, or give one to a crystal that really has none."], "caution": "The crystal's structure or ground state is in some doubt; see the notes after the results.", "values": {"band_gap_eV": 1.49, "gap_type": "indirect", "least_direct_gap_eV": 1.58, "band_gap_with_spin_orbit_eV": null}, "structure": {"cell": {"a": 5.964, "b": 6.322, "c": 7.566, "alpha": 87.4, "beta": 88.05, "gamma": 83.87}, "sites": [["Li", "2i", 0.4889, 0.4857, 0.2361], ["Ag", "1a", 0, 0, 0], ["Pu", "1b", 0, 0, 0.5], ["Cl", "2i", 0.222, 0.162, 0.7502], ["Cl", "2i", 0.2589, 0.1743, 0.2707], ["Cl", "2i", 0.2652, 0.6496, 0.5019], ["Cl", "2i", 0.2649, 0.6728, 0.0005]], "relaxed_in": "r²SCAN+rVV10", "starting_structure": "a calculated one from the Alexandria database"}, "ground_state": {"method": "r²SCAN+rVV10", "program": "dft", "energy_above_hull_meV_per_atom": 47, "band_gap_eV": 0.55, "band_gap_with_spin_orbit_eV": 0.54, "magnetic_order": "antiferromagnetic"}, "notes_on_the_results": {"notes": ["HSE06 with spin–orbit coupling isn't set up here for magnets. The change that the coupling makes in r²SCAN+rVV10 would leave a gap of 1.48 eV, but what it does to this partly filled shell there needn't hold in HSE06.", "The remaining notes are on the crystal's structure and ground state.", "The ground state's moments on plutonium are the spins alone, without the orbital moments that spin–orbit coupling brings. The real moments on plutonium, and their order, may be quite different, or they may vanish."]}, "run_times": {"this_property": ["HSE06 single point with band energies, 2 runs (24 atoms, 18 k-points, bands at 12 k-points, spin-polarised): 29 to 34 min each on 32 vCPUs (Intel Xeon).", "PBEsol+U single point, 2 runs (24 atoms, 6 k-points, spin-polarised): 16 to 77 s each on 4 vCPUs (Intel Xeon).", "PBEsol+U search for the lowest filling of the orbitals (24 atoms, 6 k-points, spin-polarised, light settings): 2.4 min on 4 vCPUs (Intel Xeon).", "Together these used 34 vCPU-hours."]}}